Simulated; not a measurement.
{"material": "amorphous SiO₂/largely crystalline HfO₂ with an oxide layer of 75% Lu and 25% Ge", "family": "dipole layers between amorphous silica and largely crystalline hafnia", "design": {"dopant": "Ge", "codopant": "Lu", "share": 75}, "added_cations_1e14_per_cm2": {"Ge": 1.81, "Lu": 5.44}, "method": "Learned potentials made this structure. NEP89 quenched the two films, and PET-MAD relaxed them, and then, with every mass set to 25 u, melted the middle of the stack at 5000 K, held it at 3200 K for 4.5 ps, cooled it to 1400 K in 9 ps and then to 100 K, and relaxed it. r²SCAN at 500 eV (PAW, Γ point, dipole correction) then relaxed it for up to 12 steps, towards 0.12 eV/Å. Atoms tagged 0 stayed where the potentials put them, and those tagged 2 moved as one body. The undoped stacks' and crystalline oxides' values were calculated beforehand in the DFT code, with the same PAW files. A threshold shift is the vacuum step of a blank, which is the same stack with a layer of HfO₂, less this stack's.", "check_against_measurements": "This method missed its check: for six elements, differences between mean shifts were 0.32 V off, where 0.25 was allowed and predicting no change gives 0.44. That supports a large change's direction, and not its size. The other quantities are unchecked. No measured shift was compared for Ge. No measured shift was compared for Lu.", "limits": "There is no silicon channel, gate metal or fixed charge, and the layer was put at the interface by hand. The potentials have no explicit long-range electrostatics. PET-MAD's energies favour large dipoles more than r²SCAN's do, so it probably exaggerates differences between layers. The slab's free faces can set its gap. The melt's height is fixed by an assumed volume for each oxide, which the added thickness mostly repeats.", "note": "This is one small glass. Its step scatters from glass to glass by 0.6 to 1.2 V, depending on the layer, so only the mean of many is a prediction. A state's shares are as the DFT code divides it among the atoms, and another division would give other shares.", "zero_of_the_shifts": "The blank only adds HfO₂ to HfO₂, which should shift nothing, yet its vacuum step lies 0.26 ± 0.05 V from that of the stack with no layer, for an unknown cause. So the zero of these shifts is unsure by about that much, and those from the blank were mostly more negative than the measured ones. This layer's mean shift is negative from the blank and positive from the stack with no layer, so the calculation doesn't show which way it moves a threshold.", "threshold_shift_of_all_cells_V": {"mean": -0.256, "standard_error": 0.082, "cells": 127, "mean_from_the_stack_with_no_layer": 0.015}, "r2SCAN": {"vacuum_step_hafnia_less_silica_eV": -1.318, "slab_gap_eV": 3.878, "highest_filled_state_shares": {"O": 0.91, "Si": 0.01, "Hf": 0.0, "Lu": 0.07, "Ge": 0.0}, "lowest_empty_state_shares": {"O": 0.4, "Si": 0.0, "Hf": 0.57, "Lu": 0.01, "Ge": 0.02}, "threshold_shift_V": -0.523, "largest_force_left_eV_per_angstrom": 0.33, "dopants": {"Ge": {"effective_coordination_number": 4.02, "oxygen_bond_angstrom": 1.775, "share_of_its_oxygens_on_Si": 0.0, "share_of_its_oxygens_on_Hf": 0.43}, "Lu": {"effective_coordination_number": 5.36, "oxygen_bond_angstrom": 2.201, "share_of_its_oxygens_on_Si": 0.52, "share_of_its_oxygens_on_Hf": 0.44}}, "Si_O_Si_bridges": 42, "oxygens_on_one_Si": 13, "O_O_bonds": 0}, "structure_from_the_learned_potentials": {"cell_angstrom": [10.5, 10.5, 29.0], "elements": "O Si O Si O O Si Si O Si O Si O O O O Si O O O O Si Si O O O Si O O O O O Si O O O O Si O O O O Si O O Si Si Si O O O Si O O Si O O O O O O Si Si O O O O O Si Si Si Si O Hf O O Hf O O O Hf Hf O O O Hf O Hf O Hf O O Hf O O O O Hf O O O O O Hf Hf O O Hf Hf O O Hf Hf O Hf O O Hf O O O O O O O O Hf O Hf O Hf O O O O O O Hf O O O Hf Hf Hf O O O Lu Lu O O Ge O O Lu O O Lu O O Lu Lu O Ge O", "tags": "001110000111110001010111100110010101011101101011111100110110000000000011112222222112121111212222121111112121222222222121111222211122121211112111111111111111111111111", "positions_angstrom": [[10.264, 2.8, 5.372], [2.263, 7.018, 6.916], [4.844, 5.889, 15.417], [8.084, 1.873, 10.986], [4.004, 7.449, 10.706], [3.798, 2.827, 8.161], [10.419, 5.594, 7.412], [8.931, 3.667, 5.881], [3.517, 6.931, 5.913], [5.171, 4.296, 15.418], [5.336, 1.837, 9.862], [3.859, 2.488, 9.743], [7.082, 5.4, 12.399], [5.12, 9.828, 10.679], [2.628, 7.058, 8.497], [5.298, 7.05, 7.737], [6.586, 6.3, 8.329], [4.654, 6.091, 17.917], [7.691, 7.498, 8.394], [8.692, 6.631, 10.601], [1.378, 5.684, 6.733], [3.71, 9.937, 16.983], [4.971, 8.457, 11.51], [8.974, 2.607, 9.829], [0.758, 0.135, 10.979], [4.754, 1.205, 6.22], [3.985, 2.627, 6.557], [7.417, 0.56, 10.3], [2.596, 0.833, 12.816], [5.816, 10.239, 8.19], [1.142, 0.468, 6.002], [6.439, 7.763, 11.575], [9.658, 3.0, 8.442], [2.706, 3.804, 13.294], [2.437, 2.69, 6.008], [0.646, 4.99, 12.626], [10.167, 6.987, 8.188], [7.154, 6.378, 11.138], [3.49, 3.622, 10.807], [4.354, 8.789, 12.96], [7.506, 3.908, 5.094], [1.486, 8.183, 10.469], [5.91, 0.338, 9.718], [3.308, 9.922, 7.312], [8.38, 3.759, 13.97], [5.055, 7.336, 6.15], [0.647, 9.421, 9.864], [9.055, 7.513, 9.274], [6.388, 5.747, 9.836], [7.068, 2.891, 11.769], [9.587, 8.954, 9.796], [2.143, 4.236, 11.798], [1.452, 8.335, 6.408], [1.031, 9.946, 8.409], [2.576, 7.007, 10.117], [2.854, 1.231, 10.058], [5.306, 8.948, 5.926], [2.145, 5.637, 10.828], [6.078, 3.837, 16.746], [5.923, 6.235, 5.284], [10.247, 4.506, 8.594], [1.723, 9.815, 6.987], [6.281, 4.722, 5.856], [6.855, 5.044, 7.345], [4.933, 3.802, 5.928], [8.547, 2.899, 7.264], [9.44, 5.187, 6.191], [0.447, 2.175, 7.857], [0.943, 2.064, 6.287], [4.836, 10.209, 6.885], [1.957, 1.257, 11.392], [7.078, 3.912, 13.061], [9.753, 4.884, 18.104], [2.936, 9.108, 14.235], [0.649, 6.331, 23.842], [0.644, 8.772, 23.904], [9.398, 2.384, 23.481], [2.394, 6.38, 21.883], [4.144, 6.33, 23.84], [2.396, 1.132, 21.899], [2.395, 7.626, 23.472], [2.821, 6.453, 16.398], [0.895, 9.446, 16.327], [9.395, 9.105, 22.09], [9.674, 10.446, 18.089], [5.898, 2.384, 23.481], [5.976, 4.148, 19.227], [5.726, 9.503, 19.571], [7.849, 5.858, 16.823], [2.574, 6.633, 19.746], [5.892, 6.384, 21.883], [8.942, 10.212, 14.822], [0.648, 4.967, 22.365], [2.396, 3.85, 22.084], [7.646, 8.773, 23.906], [0.646, 3.529, 23.9], [6.563, 7.837, 18.751], [9.395, 7.628, 23.474], [0.776, 7.69, 20.029], [0.964, 2.512, 16.69], [4.305, 7.803, 20.033], [7.548, 10.337, 20.178], [4.112, 0.024, 20.305], [9.78, 6.341, 19.769], [4.146, 10.219, 22.382], [5.75, 3.735, 14.023], [9.398, 6.38, 21.887], [0.954, 3.621, 18.272], [7.647, 10.22, 22.384], [5.897, 3.855, 22.086], [7.647, 1.087, 23.858], [2.396, 2.382, 23.482], [0.646, 10.219, 22.382], [9.4, 3.85, 22.082], [7.649, 4.967, 22.363], [0.649, 1.085, 23.858], [4.144, 8.771, 23.902], [9.291, 1.016, 19.695], [4.147, 1.085, 23.857], [0.684, 10.313, 20.169], [3.973, 5.143, 20.239], [5.134, 10.12, 17.762], [3.017, 2.622, 18.828], [5.897, 9.109, 22.094], [7.649, 3.529, 23.896], [5.896, 1.136, 21.899], [5.895, 7.627, 23.472], [9.386, 7.272, 15.175], [0.701, 9.022, 18.282], [3.382, 0.281, 15.601], [4.146, 4.966, 22.365], [2.395, 9.105, 22.091], [7.824, 5.552, 19.949], [9.397, 1.131, 21.901], [2.423, 5.038, 18.047], [7.644, 6.332, 23.836], [1.208, 2.752, 11.462], [7.644, 4.19, 18.136], [0.781, 5.105, 20.192], [3.869, 8.427, 16.262], [4.145, 3.528, 23.898], [4.281, 4.017, 18.151], [2.372, 1.002, 19.808], [5.731, 6.266, 19.762], [8.448, 2.467, 18.619], [9.732, 7.494, 18.015], [2.154, 7.543, 17.94], [0.482, 6.869, 13.688], [10.169, 3.163, 13.117], [2.452, 7.132, 14.564], [3.768, 3.637, 16.019], [9.617, 6.304, 16.67], [0.548, 2.235, 19.637], [2.55, 10.247, 18.148], [10.141, 10.28, 12.966], [6.762, 8.401, 15.012], [0.719, 5.816, 16.008], [6.056, 7.308, 16.584], [1.222, 8.92, 13.33], [9.145, 1.48, 12.127], [10.294, 0.692, 16.149], [2.537, 2.225, 14.652], [9.116, 8.356, 12.921], [8.354, 8.579, 14.478], [0.474, 1.561, 14.248]]}, "structure_after_r2SCAN": {"cell_angstrom": [10.5, 10.5, 29.0], "elements": "O Si O Si O O Si Si O Si O Si O O O O Si O O O O Si Si O O O Si O O O O O Si O O O O Si O O O O Si O O Si Si Si O O O Si O O Si O O O O O O Si Si O O O O O Si Si Si Si O Hf O O Hf O O O Hf Hf O O O Hf O Hf O Hf O O Hf O O O O Hf O O O O O Hf Hf O O Hf Hf O O Hf Hf O Hf O O Hf O O O O O O O O Hf O Hf O Hf O O O O O O Hf O O O Hf Hf Hf O O O Lu Lu O O Ge O O Lu O O Lu O O Lu Lu O Ge O", "tags": "001110000111110001010111100110010101011101101011111100110110000000000011112222222112121111212222121111112121222222222121111222211122121211112111111111111111111111111", "positions_angstrom": [[10.264, 2.8, 5.372], [2.263, 7.018, 6.916], [4.974, 5.536, 15.203], [8.16, 1.8, 10.912], [4.066, 7.61, 10.555], [3.798, 2.827, 8.161], [10.419, 5.594, 7.412], [8.931, 3.667, 5.881], [3.517, 6.931, 5.913], [5.382, 3.956, 15.208], [5.382, 1.853, 9.847], [3.887, 2.446, 9.713], [7.15, 5.341, 12.364], [5.25, 9.89, 10.788], [2.628, 7.058, 8.497], [5.298, 7.05, 7.737], [6.586, 6.3, 8.329], [5.158, 5.595, 17.712], [7.691, 7.498, 8.394], [8.73, 6.551, 10.546], [1.378, 5.684, 6.733], [4.091, 9.52, 16.715], [5.045, 8.466, 11.516], [9.094, 2.56, 9.841], [0.847, 0.034, 10.942], [4.754, 1.205, 6.22], [3.985, 2.627, 6.557], [7.499, 0.534, 10.157], [2.829, 0.761, 12.689], [5.816, 10.239, 8.19], [1.142, 0.468, 6.002], [6.495, 7.726, 11.536], [9.658, 3.0, 8.442], [2.575, 3.661, 13.279], [2.437, 2.69, 6.008], [0.575, 4.726, 12.24], [10.167, 6.987, 8.188], [7.187, 6.332, 11.115], [3.434, 3.62, 10.716], [4.389, 8.621, 12.964], [7.506, 3.908, 5.094], [1.392, 8.043, 10.453], [5.948, 0.346, 9.708], [3.308, 9.922, 7.312], [8.486, 3.625, 13.821], [5.055, 7.336, 6.15], [0.642, 9.36, 9.829], [9.051, 7.496, 9.258], [6.391, 5.721, 9.824], [7.147, 2.858, 11.589], [9.575, 8.937, 9.79], [2.121, 4.099, 11.736], [1.452, 8.335, 6.408], [1.031, 9.946, 8.409], [2.657, 7.023, 10.11], [2.949, 1.137, 9.982], [5.306, 8.948, 5.926], [2.302, 5.765, 11.065], [6.364, 3.438, 16.442], [5.923, 6.235, 5.284], [10.247, 4.506, 8.594], [1.723, 9.815, 6.987], [6.281, 4.722, 5.856], [6.855, 5.044, 7.345], [4.933, 3.802, 5.928], [8.547, 2.899, 7.264], [9.44, 5.187, 6.191], [0.447, 2.175, 7.857], [0.943, 2.064, 6.287], [4.836, 10.209, 6.885], [2.069, 1.121, 11.329], [7.198, 3.81, 12.903], [10.064, 4.306, 17.967], [2.887, 8.847, 14.221], [1.065, 5.851, 23.522], [1.06, 8.293, 23.583], [9.815, 1.905, 23.16], [2.811, 5.9, 21.563], [4.561, 5.85, 23.52], [2.812, 0.652, 21.579], [2.811, 7.146, 23.152], [2.942, 5.893, 15.946], [1.344, 9.117, 15.984], [9.812, 8.625, 21.77], [10.035, 9.841, 17.841], [6.314, 1.905, 23.161], [6.423, 3.616, 18.96], [6.132, 9.017, 19.316], [8.258, 5.322, 16.501], [3.012, 6.15, 19.403], [6.309, 5.904, 21.562], [9.18, 9.684, 14.775], [1.064, 4.487, 22.045], [2.812, 3.37, 21.764], [8.063, 8.293, 23.585], [1.063, 3.049, 23.579], [7.015, 7.378, 18.497], [9.812, 7.148, 23.153], [1.195, 7.213, 19.679], [1.372, 2.034, 16.409], [4.721, 7.341, 19.718], [7.966, 9.856, 19.892], [4.528, -0.432, 19.987], [10.175, 5.833, 19.431], [4.562, 9.739, 22.061], [5.85, 3.459, 13.762], [9.815, 5.9, 21.566], [1.348, 3.222, 17.953], [8.063, 9.741, 22.063], [6.314, 3.375, 21.766], [8.064, 0.607, 23.538], [2.813, 1.902, 23.161], [1.062, 9.739, 22.062], [9.816, 3.371, 21.762], [8.066, 4.487, 22.042], [1.066, 0.606, 23.538], [4.56, 8.291, 23.581], [9.682, 0.525, 19.366], [4.564, 0.605, 23.536], [1.086, 9.832, 19.862], [4.407, 4.656, 19.945], [5.563, 9.52, 17.436], [3.425, 2.132, 18.542], [6.314, 8.629, 21.774], [8.066, 3.05, 23.576], [6.313, 0.656, 21.579], [6.312, 7.147, 23.152], [9.93, 6.718, 14.742], [1.122, 8.518, 17.996], [3.712, -0.012, 15.449], [4.562, 4.486, 22.044], [2.811, 8.625, 21.77], [8.229, 5.056, 19.68], [9.813, 0.652, 21.58], [2.869, 4.591, 17.852], [8.061, 5.852, 23.516], [1.264, 2.559, 11.381], [8.031, 3.667, 17.801], [1.203, 4.64, 19.897], [4.141, 8.044, 15.941], [4.562, 3.048, 23.577], [4.686, 3.557, 17.941], [2.762, 0.542, 19.506], [6.202, 5.771, 19.461], [8.809, 1.869, 18.148], [10.178, 6.96, 17.629], [2.512, 7.014, 17.546], [0.673, 6.821, 12.755], [10.3, 2.959, 13.098], [2.328, 6.837, 14.319], [4.004, 3.282, 15.803], [9.97, 5.778, 16.291], [0.917, 1.756, 19.254], [2.958, 9.729, 17.91], [10.116, 10.112, 12.818], [7.158, 7.725, 14.778], [1.047, 4.972, 16.002], [6.146, 7.061, 16.407], [1.348, 8.882, 13.057], [9.142, 1.357, 12.1], [10.57, 0.276, 15.984], [2.695, 1.934, 14.535], [9.285, 8.078, 12.655], [8.738, 8.03, 14.326], [0.565, 1.201, 14.067]]}, "run_times": ["melt and quench of 2 cells with the learned potential PET-MAD, 64 runs (165 atoms): 2,014 to 6,081 s each on 4 vCPUs (AMD EPYC, Intel Xeon).", "r²SCAN relaxation, 128 runs (165 atoms): 111 to 1,196 s each on 16 vCPUs (AMD EPYC, Intel Xeon).", "HSE06 single point, 4 runs (165 atoms): 721 to 975 s each on 16 vCPUs (AMD EPYC, Intel Xeon)."]}